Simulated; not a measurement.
{"formula": "Zn2SnO4", "space_group": "P4_122", "property": "a dopant's or impurity's charge states, levels and formation energy", "of": {"defect": "Si on Sn's site"}, "series": ["Guests on Sn's site in Zn2SnO4 (P4_122)", "Si on Sn's site in different crystals"], "results": {"r²SCAN": {"method": {"name": "r²SCAN supercell at one k-point, searched from several starting structures in PBEsol, corrected for its size, and set against HSE06's band edges, with the energies of the states that are stable or nearly so from a larger supercell of 280 atoms", "program": "VASP 6.6.1 for the supercells and the alignment of the band edges, and our DFT code for the host's permittivities, gap in HSE06 and competing phases, with our own scripts for the search, the relaxations and the size correction", "known_error": "As it's run here, against 16 measured levels of s and p elements on a site (12 in Si or Ge), this method was 0.09 eV off on average, or 7% of the gap (34% at worst), where guessing mid-gap is 31% off. That passed our mark. It gave no value for 2 more. The tests of the method as it's run here weren't blind: the calculation, and our rules for which values count, were refined after results on those cases had been seen, though nothing was fitted to them. Formation energies were checked only for 8 interstitial 3d metals in Si, and were 0.43 eV (16%) from measured ones on average, and mostly too low.", "formation_energies": "They are VASP's, all raised by 0.11 eV, which is our DFT code's difference from it on single points at a charge of 0, each with its own elements. That is because VASP's PAW files here are lighter."}, "values": {"host_band_gap_in_HSE06_eV": 3.27, "stable_charges": [0], "further_charges_may_be_stable": true, "transition_levels": [], "formation_energy_with_fermi_level_at_valence_band_top_eV": {"0": 1.16}, "formation_energy_with_fermi_level_in_mid_gap_eV": 1.16, "growth_for_these_energies": {"favours_the_defect": "most", "chemical_potentials_from_elements_at_0_K_eV": {"Si": -7.09, "Sn": -3.41}, "in_equilibrium_with": ["the phases into which the crystal would decompose, in its place", "solid ZnO from the Materials Project", "solid SnO₂ from the Materials Project", "solid Zn₂SiO₄ from the Materials Project"]}}, "bader_charges": {"method": "Bader's partition of r²SCAN's density in our DFT code, on VASP's structures and spins, in units of e. They are usually much smaller than formal charges.", "by_the_cell's_charge": {"+2": {"guest": 3.31, "atom_that_it_replaces": 2.53, "nearest_neighbours": [{"element": "O", "count": 6, "mean_charge": -1.24, "in_the_perfect_crystal": -1.31}]}, "0": {"guest": 3.29, "atom_that_it_replaces": 2.53, "nearest_neighbours": [{"element": "O", "count": 6, "mean_charge": -1.43, "in_the_perfect_crystal": -1.31}]}}}, "second_code": {"method": "Our DFT code repeated the stable states in r²SCAN as single points on VASP's structures and spins, with its own PAW files and its own energies of the elements. It then searched each for a lower electronic state, with the spin free and the atoms held. The structures, the band edges, any change in a larger supercell and any hydrogen-like estimate are taken from the first calculation, so those aren't checked. For a localised carrier only the closed shell at its structure was repeated, since its energy is taken from that.", "formation_energy_from_the_elements_in_mid_gap": {"VASP_eV": -2.63, "dft_eV": -2.52, "difference_as_percent": 4.1}, "search_by_charge": {"+2": "It found no state more than 0.05 eV lower.", "0": "It found no state more than 0.05 eV lower."}}}, "HSE06": {"method": {"name": "HSE06 supercell at one k-point, with the atoms relaxed from where r²SCAN left them after a search in PBEsol, and corrected for its size, with r²SCAN's changes of energy in a larger supercell of 280 atoms", "program": "Our DFT code, after the semilocal runs in VASP 6.6.1, with our own scripts for the search, the relaxations and the size correction", "known_error": "As it's run here, against 18 measured levels of s and p elements on a site (13 in Si or Ge), this method was 0.08 eV off on average, or 9% of the gap (36% at worst), and mostly too high, where guessing mid-gap is 32% off. That passed our mark. The tests of the method as it's run here weren't blind: the calculation, and our rules for which values count, were refined after results on those cases had been seen, though nothing was fitted to them."}, "values": {"host_band_gap_eV": 3.31, "stable_charges": null, "transition_levels": [{"charges": "+2/0", "above_valence_band_eV": null, "below_conduction_band_eV": null}]}}, "DD-RSH-CAM": {"method": {"name": "DD-RSH-CAM supercell at one k-point, with the atoms relaxed from where r²SCAN left them after a search in PBEsol, and corrected for its size, with r²SCAN's changes of energy in a larger supercell of 280 atoms", "program": "Our DFT code, after the semilocal runs in VASP 6.6.1, with our own scripts for the search, the relaxations and the size correction", "known_error": "As it's run here, against 16 measured levels of s and p elements on a site (13 in Si or Ge), this method was 0.10 eV off on average, or 10% of the gap (42% at worst), and mostly too high, where guessing mid-gap is 31% off. That passed our mark. It gave no value for 2 more. The tests of the method as it's run here weren't blind: the calculation, and our rules for which values count, were refined after results on those cases had been seen, though nothing was fitted to them."}, "values": {"host_band_gap_eV": 4.78, "stable_charges": null, "transition_levels": [{"charges": "+2/0", "above_valence_band_eV": null, "below_conduction_band_eV": null}]}}}, "agreement": "This defect has settled charges or levels only in r²SCAN, so no other functional confirms them.", "formation_energy_from_the_elements_in_mid_gap": {"about": "The guest comes from its element at 0 K, and any atom that it replaces returns to its own, so no compound limits their chemical potentials. The Fermi level is in the middle of HSE06's gap, and each method has its own lowest charge there. The elements have r²SCAN's structures and magnetic orders in each method, but for weak moments and moves worth under 0.05 eV, and any change that r²SCAN found in a larger supercell is added in each. Unless it's noted otherwise, the r²SCAN and rev-vdW-DF2 values are VASP's, shifted by our DFT code's difference from it on single points in r²SCAN. The HSE06 value comes from the same code and supercells as its levels, with no dispersion forces. The rev-vdW-DF2 value comes from single points in VASP on r²SCAN's structures and spins, at each charge within 0.5 eV of the lowest in r²SCAN. HSE06's and rev-vdW-DF2's formation energies haven't been checked against measurements.", "r²SCAN": {"program": "VASP, shifted towards our DFT code", "charge": 0, "energy_eV": -2.52}, "HSE06": {"program": "our DFT code", "charge": 0, "energy_eV": -2.75, "by_charge_with_fermi_level_at_valence_band_top_eV": {"0": -2.75}}, "rev-vdW-DF2": {"program": "VASP, shifted towards our DFT code", "charge": 0, "energy_eV": -2.77}, "agreement": {"on_the_sign": "they agree", "spread_eV": 0.25, "spread_as_percent_of_the_mean_size": 9}}, "explaining_quantities": {"about": "These are for the first supercell, and the charges that came out stable, except those whose energy is only an estimate. Each functional relaxes from the last one's structure, and stops once it's predicted to gain under 8 meV more (16 in r²SCAN, after its first step), so distances may be a few hundredths of an Å off its own minimum, or still the last one's. One k-point can split bonds that should be equal, by as much as 6% for a soft centre in a narrow gap, and so a splitting of that size doesn't show a real distortion. A guest's move off its site may be false too. Orbitals are Kohn–Sham ones at the supercell's one k-point, which misses the band edges, and count from that functional's own valence-band top with no correction for the cell's charge, so they aren't transition levels. The nearest atoms needn't all be bonded.", "host_band_edges_on_r²SCAN's_structure_with_the_mean_potentials_aligned": {"r²SCAN": {"valence_band_top_eV": 0.0, "conduction_band_bottom_eV": 2.01}, "HSE06": {"valence_band_top_eV": -0.96, "conduction_band_bottom_eV": 2.31}}, "host_static_permittivity_in_r²SCAN_principal_values": [10.9, 10.9, 10.9], "r²SCAN": {"moments_and_shares": "within VASP's atomic spheres", "nearest_atoms_of_the_replaced_atom_Å": {"O": [2.04, 2.04, 2.08, 2.08, 2.11, 2.11]}, "by_charge": {"+2": {"is_settled": false, "nearest_atoms_Å": {"O": [1.74, 1.74, 1.81, 1.82, 1.87, 1.87]}, "guest_off_its_site_Å": 0.3, "largest_move_of_a_host_atom_Å": 0.73, "the_cell's_moment_μB": 0, "highest_filled_orbital": {"eV": -0.06, "percent_on_the_guest": 0}, "lowest_empty_orbital": {"eV": 2.6, "percent_on_the_guest": 0}}, "+1": {"is_settled": false, "nearest_atoms_Å": {"O": [1.8, 1.8, 1.83, 1.83, 1.84, 1.84]}, "guest_off_its_site_Å": 0.12, "largest_move_of_a_host_atom_Å": 0.33, "percent_of_the_trapped_carrier_on_the_guest": 0}, "0": {"nearest_atoms_Å": {"O": [1.79, 1.79, 1.84, 1.85, 1.89, 1.89]}, "guest_off_its_site_Å": 0.04, "largest_move_of_a_host_atom_Å": 0.28, "the_cell's_moment_μB": 0, "highest_filled_orbital": {"eV": 0.04, "percent_on_the_guest": 0}, "lowest_empty_orbital": {"eV": 2.73, "percent_on_the_guest": 0}}}}, "HSE06": {"moments_and_shares": "Hirshfeld's and Voronoi's, in our DFT code", "nearest_atoms_of_the_replaced_atom_Å": {"O": [2.03, 2.03, 2.07, 2.07, 2.1, 2.1]}, "by_charge": {"+2": {"is_settled": false, "nearest_atoms_Å": {"O": [1.73, 1.73, 1.81, 1.81, 1.85, 1.85]}, "guest_off_its_site_Å": 0.29, "largest_move_of_a_host_atom_Å": 0.75, "the_cell's_moment_μB": 0, "highest_filled_orbital": {"eV": -0.04, "percent_on_the_guest": 0}, "lowest_empty_orbital": {"eV": 3.92, "percent_on_the_guest": 0}}, "0": {"is_settled": false, "nearest_atoms_Å": {"O": [1.79, 1.79, 1.84, 1.84, 1.89, 1.89]}, "guest_off_its_site_Å": 0.03, "largest_move_of_a_host_atom_Å": 0.26, "the_cell's_moment_μB": 0, "highest_filled_orbital": {"eV": 0.09, "percent_on_the_guest": 0}, "lowest_empty_orbital": {"eV": 4.03, "percent_on_the_guest": 0}}}}, "DD-RSH-CAM": {"moments_and_shares": "Hirshfeld's and Voronoi's, in our DFT code", "nearest_atoms_of_the_replaced_atom_Å": {"O": [2.01, 2.02, 2.06, 2.06, 2.09, 2.09]}, "by_charge": {"+2": {"is_settled": false, "nearest_atoms_Å": {"O": [1.72, 1.72, 1.81, 1.81, 1.83, 1.83]}, "guest_off_its_site_Å": 0.28, "largest_move_of_a_host_atom_Å": 0.75, "the_cell's_moment_μB": 0, "highest_filled_orbital": {"eV": -0.04, "percent_on_the_guest": 0}, "lowest_empty_orbital": {"eV": 5.41, "percent_on_the_guest": 0}}, "0": {"is_settled": false, "nearest_atoms_Å": {"O": [1.78, 1.78, 1.83, 1.84, 1.89, 1.89]}, "guest_off_its_site_Å": 0.02, "largest_move_of_a_host_atom_Å": 0.26, "the_cell's_moment_μB": 0, "highest_filled_orbital": {"eV": 0.14, "percent_on_the_guest": 0}, "lowest_empty_orbital": {"eV": 5.53, "percent_on_the_guest": 0}}}}}, "structure": {"host": {"relaxed_in": "r²SCAN", "relaxed_by": "our DFT code", "cell": {"a": 6.133, "c": 8.615}, "sites": [["Zn", "4a", 0, 0.225, 0], ["Zn", "4c", 0.2538, 0.2538, 0.375], ["Sn", "4b", 0.5, 0.2339, 0], ["O", "8d", 0.0103, 0.2554, 0.7561], ["O", "8d", 0.2574, 0.4776, 0.9901]], "starting_structure": "a calculated one from the Alexandria database"}, "defect_in_r²SCAN": {"supercell_vectors_Å": [[6.133, 6.133, -8.615], [6.133, -6.133, -8.615], [-6.133, 6.133, -8.615]], "the_16_nearest_atoms_from_the_guest_by_charge_Å": {"+2, not settled": [["O", -1.37, 1.07, -0.03], ["O", 1.37, 1.07, 0.03], ["O", 0.08, -0.09, 1.81], ["O", -0.08, -0.09, -1.81], ["O", -0.77, -1.7, 0.03], ["O", 0.77, -1.7, -0.03], ["Sn", -1.58, 1.34, -2.14], ["Sn", 1.58, 1.35, 2.14], ["Zn", -3.13, -0.19, -0.02], ["Zn", 3.14, -0.19, 0.02], ["Zn", 1.57, -1.71, 2.17], ["Zn", -1.57, -1.71, -2.17], ["Zn", 1.51, 2.86, -1.11], ["Zn", -1.51, 2.86, 1.11], ["Zn", -1.5, -0.17, 3.18], ["Zn", 1.5, -0.17, -3.18]], "+1, not settled": [["O", 1.24, -1.31, -0.02], ["O", -1.24, -1.31, 0.02], ["O", -1.33, 1.26, -0.03], ["O", 1.33, 1.26, 0.03], ["O", 0.08, 0.05, 1.84], ["O", -0.07, 0.05, -1.84], ["Zn", -3.01, -0.12, 0.02], ["Zn", 3.02, -0.13, -0.02], ["Sn", 1.58, 1.51, 2.11], ["Sn", -1.57, 1.51, -2.12], ["Zn", 1.6, -1.53, 2.13], ["Zn", -1.6, -1.53, -2.14], ["Zn", -1.48, 0.01, 3.18], ["Zn", 1.49, 0.01, -3.18], ["Zn", -1.5, 3.01, 1.08], ["Zn", 1.5, 3.02, -1.08]], "0": [["O", 1.29, -1.23, 0.0], ["O", -1.3, -1.23, 0.0], ["O", -0.07, 0.1, -1.84], ["O", 0.06, 0.1, 1.84], ["O", 1.32, 1.35, 0.04], ["O", -1.33, 1.35, -0.03], ["Zn", 3.0, -0.1, -0.04], ["Zn", -3.01, -0.1, 0.04], ["Zn", 1.61, -1.46, 2.09], ["Zn", -1.63, -1.47, -2.09], ["Sn", 1.57, 1.57, 2.09], ["Sn", -1.58, 1.57, -2.09], ["Zn", 1.46, -2.94, -1.04], ["Zn", -1.47, -2.93, 1.05], ["Zn", 1.48, 0.08, -3.16], ["Zn", -1.49, 0.08, 3.17]]}}}, "notes": {"on all the methods": ["Charges from +2 to −2 were calculated, in a supercell of 112 atoms whose images lie 12.2 Å apart. There, at one mean-value k-point, away from Γ, VASP relaxed 44 defect structures with PBEsol, and then, with r²SCAN, the best at each charge that the defect held. A relaxation stops, often at its first step in the second functional, once it is predicted to gain under 4 meV more in the first or 8 meV in the second (16 after its first step), and that gain is counted. One that runs out of steps may have up to 50 meV left. The size correction (after Kumagai and Oba) uses a static permittivity of 10.9. Of the structures in PBEsol, 16 began from random distortions, at charges of +2 and 0, and twelve of these came to no usable end. Where PBEsol left other forms near the best there, the lowest few were relaxed in r²SCAN too. That stage found no clearly lower state that is counted.", "An electron that might trap itself beside it wasn't sought.", "This Si has no valence electron left to give once the defect's charge is 0, so at +2 the further holes are on the host's atoms.", "Only the nearest neighbours are listed, so longer bonds may be left out.", "Every value leaves out spin–orbit coupling, which in r²SCAN hardly changes the host's gap.", "The host was relaxed with its symmetry kept. On a coarser k-mesh that both codes took, VASP's gap with the supercell's PAW files differs from our DFT code's in HSE06 by −0.052 eV (−1.6%), and in DD-RSH-CAM by −0.070 eV (−1.5%). The conduction-band bottom is set by our DFT code's gap, so depths below it from VASP's cells would change by as much against VASP's own.", "DD-RSH-CAM's share of exact exchange comes from the electronic permittivity in r²SCAN, and wasn't made self-consistent. Fitted to the screening in the random-phase approximation on r²SCAN's bands, its inverse range is 1.46 Å⁻¹.", "The search can still miss a lower structure. In 91 settled defects of a random sample, twelve further random starting structures at each charge that they held lowered the least energy at some Fermi level by over 0.1 eV in 11, in r²SCAN's first supercell. The median of those falls was 0.4 eV (17% of the gap), and the largest 1.9 eV. Counting unstable charges too, 27 of 424 states fell by over 0.1 eV. This record's values include no such further random structures.", "To scale any error here, 0.1 eV is 3.1% of this crystal's gap in HSE06. The tests and other runs of ours that the methods' notes cite mostly used earlier builds of the programs."], "on r²SCAN": ["Aligned by the mean electrostatic potential, HSE06's valence-band top lies 0.96 eV below r²SCAN's, and its conduction-band bottom 0.30 eV above r²SCAN's, whose gap is 2.01 eV with the supercell's settings. Unless it is said below, a deep level stays put while those edges move, so its depth changes by that edge's shift.", "With r²SCAN, VASP also relaxed the states that are stable or nearly so in a larger supercell, of 280 atoms whose images lie 16.2 Å apart, and corrected them likewise. That changed their energies by −0.05 eV at +2, −0.03 eV at +1 with the hole trapped, −0.04 eV at +1 with the hole trapped in another way and −0.06 eV at 0. The results include those changes, while the structures and the relaxation that follows a capture are the first cell's. Any other charge takes the change of the nearest one that was repeated without a trapped carrier. Counting from the valence-band top, the first cell alone gave (+2/+1) unsettled at 0.10 eV; (+1/0) at 0.58 eV. Not all of that is settled.", "The charges' crossing (+2/0) lies 0.33 eV above the valence-band top.", "At a charge of 0, it has 6 O at 1.79 to 1.89 Å, where Sn had 6 O at 2.03 to 2.11 Å. At a charge of +2, it has 6 O at 1.74 to 1.87 Å, where Sn had 6 O at 2.03 to 2.11 Å, and lies 0.3 Å off the site, and 2 O atoms have moved 0.7 Å off their sites, and two O have formed a bond of 1.55 Å. At a charge of +1 the defect has the localised hole. 28% of its orbital is on one O, with 27% on another O and 17% in all on two Zn, up to 4.4 Å away. The first O's bond to Si, of 1.79 Å, lengthens by 0.01 Å, and its 3 bonds to Zn, of 2.01 to 2.13 Å, lengthen by 0.07 Å.", "These energies put the crystal 7 meV per atom above its competing phases of other formulas, which is within the functional's error, so it is taken as level with them, which narrows the chemical potentials' range or fixes them.", "The following capture's numbers are only for information, and aren't settled, since the energy of one of its two charges isn't. At a charge of +1 the defect can capture an electron from the conduction-band bottom, which frees 2.72 eV. The atoms then move, by 1.6 amu^½ Å in mass-weighted distance, and give 0.67 eV to phonons, so the emission peaks at 2.06 eV. Of that relaxation, 0.27 eV is the correction for the cell's size, mostly for the ions' polarisation beyond it. The motion and its forces are only those within the cell. By the forces that set off that motion, the phonons' mean energy is 61 meV, and so the Huang–Rhys factor is 11. That makes the band 0.48 eV wide at half its height in the cold, and 0.52 eV at 300 K. The two states' parabolas cross 1.6 eV up, which is the classical barrier to capture without light. Any error in HSE06's gap passes into these energies.", "A hole traps itself beside it by 0.55 eV, and in the perfect crystal by 0.42 eV, so the defect hardly binds it, and the energy and levels at a charge of +1 aren't counted. Whether a charge more positive than 0 is stable isn't known, since that turns on an energy that this method can't give.", "These numbers aren't settled, and are only for information. With the Fermi level at the valence-band top, the formation energy came out at 0.50 eV at a charge of +2 and 0.61 eV at +1. A localised carrier's energy is from an orbital of the distorted cell without it, and moves with its band edge from r²SCAN to HSE06. Counted from the valence-band top, the runs put the level (+2/+1) at 0.11 eV and the level (+1/0) at 0.55 eV.", "O₂ is taken as no richer than at 1000 K and 1 bar, and all else is at 0 K.", "In GaN, two holes that spread as far over their neighbours as this one still came out about 0.2 eV too deep, or 6% of its gap, in the larger supercell. HSE06 often makes so wide a gap too narrow, by a few tenths of an eV or, in the widest, by over 2 eV, so levels may lie further from one edge or both than is given, and one just inside the true gap may be missed. The edges' error also passes into the formation energies of charged states, and of those with a shallow or localised carrier.", "The chemical potentials rest on energies at 0 K in r²SCAN, by our DFT code, of the elements, the host and any competing phases, each relaxed within its symmetry and searched for lower magnetic states in small cells. Those phases were picked from lists of known and predicted crystals by earlier calculations and learned potentials' estimates, so one may have been missed. Unmeasured cells that seem to be only the host with a little of the guest weren't counted.", "The formation energy depends only on the difference between the two chemical potentials, and other pairs may give the same.", "Between the charges +2 and 0 this Si's Bader charge changes by only 0.02 e, so the carriers that make that difference probably lie mostly on the host's atoms."], "on HSE06": ["Our DFT code then relaxed the perfect cell and four of the defect's structures in HSE06, on the same lattice. The perfect cell's atoms moved by up to 0.02 Å, which gained 0.13 eV, and the defect's structures were given the same moves beforehand. The valence-band top and the gap of 3.31 eV are HSE06's by our DFT code for the crystal's own cell, whose atoms were relaxed likewise, but on a k-mesh and with its symmetry kept. That widened the gap by 0.04 eV.", "The study in r²SCAN has these doubts. A hole traps itself beside it by 0.55 eV, and in the perfect crystal by 0.42 eV, so the defect hardly binds it, and the energy and levels at a charge of +1 aren't counted. Whether a charge more positive than 0 is stable isn't known, since that turns on an energy that this method can't give. The hybrid started only from its structures, so a level beside a charge of +1 isn't settled here either.", "At each structure's end our DFT code searched for a lower electronic state, with the net spin free. The atoms were held in that search, so it can miss a state that is lower only once they have moved. For the states that count it found none more than 0.03 eV lower.", "With r²SCAN, VASP also relaxed the states that are stable or nearly so in a larger supercell, of 280 atoms whose images lie 16.2 Å apart, and corrected them likewise. That changed their energies by −0.05 eV at +2, −0.03 eV at +1 and −0.06 eV at 0. HSE06 wasn't run in that cell, and its energies at those charges are given the same changes. Any other charge takes the change of the nearest one that was repeated without a trapped carrier. Where its own hole is spread and not trapped, that state takes the change of the one without it.", "As the Fermi level rises through the gap, the defect's charge seems to go from +2 to 0. (+2/0) isn't settled, and came out 0.48 eV above the valence-band top and 2.83 eV below the conduction-band bottom. It takes more than one electron at once (negative U), and there the charge +1 lies 0.12 eV higher. No negative state was found to be stable in the gap.", "Counting from the valence-band top, the study from r²SCAN's energies, in HSE06's gap of 3.27 eV on r²SCAN's structure, has (+2/+1) unsettled at 0.11 eV; (+1/0) at 0.55 eV. That study's energy at a charge of +1 isn't plain r²SCAN's, whose self-interaction tends to spread a carrier. The trapped hole's energy is taken from its orbital, as calculated in the same structure without that carrier. Not all of that study's levels are settled.", "At a charge of 0, it has 6 O at 1.79 to 1.89 Å, where Sn had 6 O at 2.02 to 2.10 Å. At a charge of +2, it has 6 O at 1.73 to 1.85 Å, where Sn had 6 O at 2.02 to 2.10 Å, and lies 0.3 Å off the site, and 2 O atoms have moved 0.8 Å off their sites, and two O have formed a bond of 1.50 Å.", "The defect's own relaxation in HSE06 gained 0.05 eV at +2, 0.08 eV at +1 and 0.02 eV at 0. With self-interaction taken out, the study in r²SCAN traps a hole 0.55 eV from the valence-band top, at a charge of +1. Methods can differ by half an eV or more on such a carrier, even on one structure.", "The following capture's numbers are only for information, and aren't settled, since one of its two states isn't counted as stable. At a charge of +2 the defect can capture an electron from the conduction-band bottom, which frees 2.71 eV. Its luminescence isn't settled, since with the atoms held the charge of +1 didn't stay on the defect, so these numbers are only for information. The atoms then move, by 4.0 amu^½ Å in mass-weighted distance, and give 3.08 eV to phonons, which is more than that, so it gives off no light. Of that relaxation, 0.25 eV is the correction for the cell's size, mostly for the ions' polarisation beyond it. The motion and its forces are only those within the cell. By the forces that set off that motion, the phonons' mean energy is 3 meV, and so the Huang–Rhys factor is 925. The two states' parabolas cross 0.01 eV up, which is the classical barrier to capture without light. Any error in HSE06's gap passes into these energies. This capture is at the level (+2/+1), 0.60 eV above the valence-band top and 2.71 eV below the conduction-band bottom. That isn't among the levels above, since the state at a charge of +1 misses being stable by 0.12 eV where it comes nearest. In that state, with one unpaired electron and 82% of the atoms' spin on two O, it has 6 O at 1.80 to 1.84 Å, where Sn had 6 O at 2.02 to 2.10 Å.", "HSE06 often makes so wide a gap too narrow, by a few tenths of an eV or, in the widest, by over 2 eV, so levels may lie further from one edge or both than is given, and one just inside the true gap may be missed.", "At a charge of +2, some of the holes are in a bond between the host's own O atoms. In HSE06 the lowest such bond that we found in the perfect crystal, calculated likewise, has its own level (+2/0) 0.03 eV above the valence-band top."], "on DD-RSH-CAM": ["Our DFT code then relaxed the perfect cell and four of the defect's structures in DD-RSH-CAM, on the same lattice. The perfect cell's atoms moved by up to 0.04 Å, which gained 0.55 eV, and the defect's structures were given the same moves beforehand. The valence-band top and the gap of 4.78 eV are DD-RSH-CAM's by our DFT code for the crystal's own cell, whose atoms were relaxed likewise, but on a k-mesh and with its symmetry kept. That widened the gap by 0.08 eV. DD-RSH-CAM's share of exact exchange falls from 100% at short range to 24% at long range, which is the inverse of the crystal's electronic permittivity, and is half way between at 0.3 Å.", "The study in r²SCAN has these doubts. A hole traps itself beside it by 0.55 eV, and in the perfect crystal by 0.42 eV, so the defect hardly binds it, and the energy and levels at a charge of +1 aren't counted. Whether a charge more positive than 0 is stable isn't known, since that turns on an energy that this method can't give. The hybrid started only from its structures, so a level beside a charge of +1 isn't settled here either.", "At each structure's end our DFT code searched for a lower electronic state, with the net spin free. The atoms were held in that search, so it can miss a state that is lower only once they have moved. For the states that count it found none more than 0.03 eV lower.", "With r²SCAN, VASP also relaxed the states that are stable or nearly so in a larger supercell, of 280 atoms whose images lie 16.2 Å apart, and corrected them likewise. That changed their energies by −0.05 eV at +2, −0.03 eV at +1 and −0.06 eV at 0. DD-RSH-CAM wasn't run in that cell, and its energies at those charges are given the same changes. Any other charge takes the change of the nearest one that was repeated without a trapped carrier. Where its own hole is spread and not trapped, that state takes the change of the one without it.", "As the Fermi level rises through the gap, the defect's charge seems to go from +2 to 0. (+2/0) isn't settled, and came out 1.62 eV above the valence-band top and 3.15 eV below the conduction-band bottom. It takes more than one electron at once (negative U), and there the charge +1 lies 0.15 eV higher. No negative state was found to be stable in the gap.", "Counting from the valence-band top, the study from r²SCAN's energies, in HSE06's gap of 3.3 eV, has (+2/+1) unsettled at 0.11 eV; (+1/0) at 0.55 eV. That puts (+1/0) 2.72 eV below HSE06's conduction-band bottom. That study's energy at a charge of +1 isn't plain r²SCAN's, whose self-interaction tends to spread a carrier. The trapped hole's energy is taken from its orbital, as calculated in the same structure without that carrier. Not all of that study's levels are settled.", "At a charge of 0, it has 6 O at 1.78 to 1.89 Å, where Sn had 6 O at 2.01 to 2.09 Å. At a charge of +2, it has 6 O at 1.72 to 1.83 Å, where Sn had 6 O at 2.01 to 2.09 Å, and lies 0.3 Å off the site, and 2 O atoms have moved 0.8 Å off their sites, and two O have formed a bond of 1.47 Å.", "The defect's own relaxation in DD-RSH-CAM gained 0.08 eV at +2, 0.67 eV at +1 and 0.03 eV at 0. With self-interaction taken out, the study in r²SCAN traps a hole 0.55 eV from the valence-band top, at a charge of +1. Methods can differ by half an eV or more on such a carrier, even on one structure.", "The following capture's numbers are only for information, and aren't settled, since one of its two states isn't counted as stable. At a charge of +2 the defect can capture an electron from the conduction-band bottom, which frees 3.00 eV. Its luminescence isn't settled, since with the atoms held the charge of +1 didn't stay on the defect, so these numbers are only for information. The atoms then move, by 3.6 amu^½ Å in mass-weighted distance, and give 3.09 eV to phonons, which is more than that, so it gives off no light. Of that relaxation, 0.25 eV is the correction for the cell's size, mostly for the ions' polarisation beyond it. The motion and its forces are only those within the cell. By the forces that set off that motion, the phonons' mean energy is 3 meV, and so the Huang–Rhys factor is 1105. The two states' parabolas cross 0.00 eV up, which is the classical barrier to capture without light. Any error in DD-RSH-CAM's gap passes into these energies. This capture is at the level (+2/+1), 1.78 eV above the valence-band top and 3.00 eV below the conduction-band bottom. That isn't among the levels above, since the state at a charge of +1 misses being stable by 0.15 eV where it comes nearest. In that state, with one unpaired electron and 89% of the atoms' spin on two O, it has 6 O at 1.77 to 1.83 Å, where Sn had 6 O at 2.01 to 2.09 Å.", "In our tests on oxides of Zn, Cd or main-group metals, DD-RSH-CAM's gap was usually wider than the measured one, in nine of them by 0.7 eV on average. So this gap may be too wide, and levels may lie nearer one edge or both than is given.", "At a charge of +2, some of the holes are in a bond between the host's own O atoms. In DD-RSH-CAM the lowest such bond that we found in the perfect crystal, calculated likewise, has its own level (+2/0) 1.11 eV above the valence-band top."]}, "run_times": ["HSE06 single point, with a search for lower states, in our DFT code (112 atoms): 18 s on one H100.", "HSE06 relaxation, with a search for lower states, in our DFT code (112 atoms): 21 s on one H200.", "HSE06 band edges of the host in our DFT code (28 atoms): 30 s on 16 vCPUs (AMD EPYC).", "HSE06 relaxation of the host's own cell in our DFT code (28 atoms): 87 s on 8 vCPUs (AMD EPYC).", "HSE06 band edges of the host in our DFT code (28 atoms): 61 s on 8 vCPUs (AMD EPYC).", "HSE06 relaxation, with a search for lower states, in our DFT code, 4 runs (112 atoms): 474 to 3,932 s each on 16 vCPUs (AMD EPYC, Intel Xeon).", "DD-RSH-CAM single point, with a search for lower states, in our DFT code, 2 runs (112 atoms): 419 to 1,441 s each on 16 vCPUs (AMD EPYC, Intel Xeon).", "DD-RSH-CAM relaxation, with a search for lower states, in our DFT code, 5 runs (112 atoms): 544 to 7,218 s each on 16 vCPUs (AMD EPYC, Intel Xeon).", "DD-RSH-CAM band edges of the host in our DFT code (28 atoms): 41 s on 16 vCPUs (AMD EPYC).", "DD-RSH-CAM relaxation of the host's own cell in our DFT code (28 atoms): 169 s on 8 vCPUs (Intel Xeon).", "DD-RSH-CAM band edges of the host in our DFT code (28 atoms): 123 s on 8 vCPUs (AMD EPYC).", "HSE06 single point, with a search for lower states, in our DFT code (112 atoms): 1,005 s on 16 vCPUs (Intel Xeon).", "HSE06 single point of a reference in our DFT code, 2 runs (2 atoms): 11 to 22 s each on 8 vCPUs (AMD EPYC).", "r²SCAN single point, with a search for lower states, in our DFT code, 4 runs (112 atoms): 63 to 180 s each on 16 vCPUs (Intel Xeon).", "r²SCAN single point of a reference in our DFT code, 2 runs (2 atoms): 3 s each on 8 vCPUs (AMD EPYC)."]}